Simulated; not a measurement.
{"formula": "Zr3Zn3N", "space_group": "Fd-3m", "property": "dilute substitutional solute", "of": {"solute": "Si"}, "method": {"name": "r²SCAN supercell, relaxed in a fixed cell and corrected for its strain", "program": "dft", "known_error": "In pure non-magnetic metals, plain r²SCAN missed 22 measured heats of solution by 0.13 eV on average and up to 0.5, 32 changes of volume by 0.6 Å³ and up to 3.8, with transition metals' the worst, and 18 bindings with a vacancy by 0.07 eV and up to 0.2, and all three heats at saturation were 0.3 to 0.7 eV too high; no compound was checked."}, "notes": ["One atom of Si took the place of one of Zn or N or Zr in a supercell of 56 atoms that repeats every 8.5 Å, and the atoms were relaxed in the fixed cell. Each of four unlike sites was calculated.", "An element's sites are numbered in the order in which the structure lists them."], "caution": "Some of these results are doubtful; see the notes after them.", "values": {"replaces": "Zn", "site": ["Zn", "32e", 0.2051, 0.2051, 0.2051], "heat_of_solution_from_its_element_eV": -0.93, "chemical_potential_of_the_replaced_atom_for_that_heat_from_its_element_eV": -0.44, "heat_of_solution_at_saturation_eV": 0.56, "change_of_volume_Å3_per_solute_atom": -0.8}, "structure": {"origin_choice": 2, "cell": {"a": 12.081}, "sites": [["Zr", "48f", 0.4377, 0.125, 0.125], ["Zn", "16c", 0, 0, 0], ["Zn", "32e", 0.2051, 0.2051, 0.2051], ["N", "16d", 0.5, 0.5, 0.5]], "relaxed_in": "r²SCAN", "starting_structure": "a calculated one from the Materials Project"}, "ground_state": {"method": "r²SCAN", "program": "dft", "energy_above_hull_meV_per_atom": 0, "magnetic_order": "none"}, "notes_on_the_results": {"notes": ["Its heat of solution on Zn2 is −0.93 eV, counted from Si (space group Fd-3m), so dissolving it gives off heat. That is for the growth of the host that favours the solute most, with a chemical potential, counted from the element at 0 K, of −0.44 eV for Zn, in equilibrium with solid Zr₃ZnN from the Materials Project. The heat would be −0.77 eV on Zn1, 0.59 eV on N and 1.99 eV on Zr, in the growth that favours each. So those differences needn't be site preferences. The Si prefers the site of Zn2 to that of N by 1.53 eV where the host is grown poorest in Zn or N, and the site of Zn2 to that of N by 2.00 eV where it is poorest in Zr. At saturation the heat on Zn2 is 0.56 eV, with chemical potentials, counted from the elements at 0 K, of −1.25 eV for Si and −0.21 eV for Zn, in equilibrium with solid ZrN from our own calculations, solid ZrZn₂ from the Materials Project and solid Zr₃Si₂ from the Materials Project. That heat depends on how stable solid ZrN really is, for which only a predicted structure was used. The higher the heat at saturation, the less dissolves.", "With the Si on Zn2, relaxing moves the nearest atoms: 6 Zn by under 0.01 Å on average; 3 Zr by 0.03 Å inwards. The Si ends 0.09 Å off the site, and as nearest neighbours has 6 Zn at 2.61 to 2.83 Å and 6 Zr at 2.81 to 3.11 Å. By the cell's stress and the host's bulk modulus, each atom of Si would shrink the crystal by 0.8 Å³, or 5% of a mean atom's volume. This state has no moments, and no run started with one on the solute.", "On Zn1 the Si would change the volume by −0.9 Å³, and has 6 Zn at 2.62 Å and 6 Zr at 3.10 Å. On N it would change the volume by +18.7 Å³, and has 6 Zr at 2.49 Å. On Zr it would change the volume by −0.6 Å³, ends 0.54 Å off the site, and has 1 N at 1.85 Å.", "No site between the atoms was calculated. Each cell was relaxed again after the Si had been pushed 0.3 Å off its place, so that no symmetry could hold it. That lowered the cell's energy by 0.13 eV for the lone Si on Zr, and the results above are for that form. A lower form may still have been missed. Zero-point motion and the entropy of vibrations are left out."]}, "run_times": {"this_property": ["Choice of a supercell: 2 s on 16 vCPUs (AMD EPYC).", "r²SCAN single point, 3 runs (28 atoms, 400 k-points): 23 to 24 s each on 16 vCPUs (AMD EPYC), summing to 71 s.", "r²SCAN relaxation in a fixed cell, 13 runs (56 atoms, 25 k-points): from 27 s (4 steps) to 83 s (6 steps) on 16 vCPUs (AMD EPYC), summing to 11 min.", "r²SCAN single point, 10 runs (56 atoms): from 39 s (25 k-points, spin-polarised) to 4.1 min (200 k-points) on 16 vCPUs (AMD EPYC), summing to 20 min.", "Together these used 8.5 vCPU-hours.", "Its runs, timed or not, include those on the perfect crystal, but not any shared ones behind its elements' energies and its competing phases."]}}